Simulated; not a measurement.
{"formula": "SrY3Zn4", "space_group": "P4/mmm", "property": "Bader charges", "method": {"name": "r²SCAN, with Bader's analysis of the density", "program": "our DFT code", "known_error": "In our tests on over 100 crystals, our DFT code's and VASP's mean charges of an element differed by 0.01 e in the median, and by about 0.3 e at most, in perchlorates, where our DFT code's match a calculation with all the electrons."}, "notes": ["Sites are numbered by element in the order of the structure's list, and are given only where an element's atoms differ by 0.05 e or more.", "A Bader charge is not an oxidation state: in a salt it's usually smaller, and in an alloy it also counts how the atoms share the space.", "Our own script averages the atoms' charges, and gives any maximum of the density on a bond between two like atoms of a non-metal or metalloid to those atoms.", "Electrons between the atoms, as in an electride, count as an atom's unless the density has a maximum there."], "structure": {"cell": {"a": 5.15, "c": 7.23}, "sites": [["Sr", "1a", 0, 0, 0], ["Y", "1b", 0, 0, 0.5], ["Y", "1c", 0.5, 0.5, 0], ["Y", "1d", 0.5, 0.5, 0.5], ["Zn", "4i", 0, 0.5, 0.2718]], "relaxed_in": "r²SCAN", "starting_structure": "a calculated one from the Alexandria database"}, "values": {"mean_charges_e": {"Sr": 1.23, "Y": 1.48, "Zn": -1.41}, "charges_of_unlike_sites_e": {"Y1": 1.47, "Y2": 1.45, "Y3": 1.51}, "mean_basin_volumes_Å3": {"Sr": 19.4, "Y": 18.4, "Zn": 29.3}}, "ground_state": {"method": "r²SCAN", "program": "our DFT code", "energy_above_hull_meV_per_atom": 68, "magnetic_order": "none"}, "run_times": {"this_property": ["Our DFT code, r²SCAN single point with Bader charges (8 atoms, 490 k-points): 17 s on 4 vCPUs (AMD EPYC)."]}}